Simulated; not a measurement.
{"formula": "Ca2ScIr4Ge3", "space_group": "P-4m2", "property": "relaxed structure and formation energy", "method": {"name": "r²SCAN", "program": "our DFT code", "known_error": "On alloys and other crystals with few anions or none in our tests, it missed measured formation enthalpies by 0.05 eV per atom and volumes by 1.5% on average. Its competing phases and elements may have used any of our builds. Put on one zero, their energies agreed within 0.13 meV per atom in nine of ten, but about one magnetic run in fifty ended in another state."}, "notes": ["A learned potential took the relaxation's first steps, and DFT finished it. No distortion of lower symmetry was looked for, except any that an order of spins or orbitals brings, so the crystal may be unstable against one.", "The values with spin–orbit coupling rest on a further run, with no atom moved. All the others leave it out. In our tests on six compounds, our DFT code and VASP differed by 0.01 eV per atom on average in the coupling's effect on the formation energy.", "The hull is built from a list of measured and predicted phases of these elements, in the same method. Most of those were relaxed by a learned potential and then loosely by DFT, which in a few left the potential's cell as it was.", "In our tests the cohesive energies of 22 transition metals missed by 0.4 eV per atom on average, and a compound carries its elements' errors in proportion.", "The states at the Fermi level are averaged over about 0.1 eV.", "A label such as Ir1 counts that element's sites, in the structure's order.", "The formation energy is relative to fcc Ca, hcp Sc (ferromagnetic in r²SCAN, unlike the real metal; the moments lower that metal by about 40 meV per Sc atom), fcc Ir and diamond Ge.", "Our list of phases has no other structure of this formula, so none was compared."], "values": {"formation_energy_eV_per_atom": -0.794, "energy_above_hull_meV_per_atom": 25, "cohesive_energy_eV_per_atom": 5.63, "band_gap_eV": 0.0, "states_at_fermi_level_per_eV_per_atom": 0.39, "unenhanced_sommerfeld_coefficient_mJ_per_K2_per_mol_of_atoms": 0.92, "density_g_per_cm3": 9.98, "volume_Å3_per_atom": 18.5, "magnetic_order": "none", "formation_energy_with_spin_orbit_eV_per_atom": -0.771, "band_gap_with_spin_orbit_eV": 0.0, "states_at_fermi_level_with_spin_orbit_per_eV_per_atom": 0.4, "dimensions_of_bonding": 3, "is_polar": false, "nearest_neighbours_Å": {"Ir–Ge": 2.47, "Sc–Ir": 2.61, "Ca–Ge": 3.15}, "neighbours": {"Ca": "6 Ge (4 at 3.15 and 2 at 3.54 Å), 8 Ir (4 at 3.19 and 4 at 3.28 Å) and 2 Sc at 3.54 Å [1 more Ge at 3.90 Å]", "Sc": "4 Ir at 2.61 Å, 4 Ge at 2.92 Å and 4 Ca at 3.54 Å [distorted cuboctahedron]", "Ir1 and Ir2": "4 Ge at 2.47 Å, 4 Ir at 2.92 Å and 4 Ca at 3.28 Å", "Ir3": "3 Ge (1 at 2.48 and 2 at 2.61 Å), 2 Sc at 2.61 Å and 4 Ca at 3.19 Å", "Ge1": "4 Ir at 2.61 Å, 4 Sc at 2.92 Å and 4 Ca at 3.54 Å [distorted cuboctahedron]", "Ge2": "5 Ir (4 at 2.47 and 1 at 2.48 Å) and 4 Ca at 3.15 Å"}, "shortest_distances_of_other_pairs_Å": {"Ge–Ge": 3.98}, "lowest_mixture_of_other_formulas": [{"formula": "Ca3Ir4Ge4", "space_group": "I-43m", "share_of_atoms": 0.55, "formation_energy_eV_per_atom": -0.747, "structure_is_from": "the Materials Project"}, {"formula": "CaIr2Ge2", "space_group": "I4/mmm", "share_of_atoms": 0.25, "formation_energy_eV_per_atom": -0.736, "structure_is_from": "the Materials Project"}, {"formula": "ScIr", "space_group": "Pm-3m", "share_of_atoms": 0.2, "formation_energy_eV_per_atom": -1.122, "structure_is_from": "the Materials Project"}], "energy_above_that_mixture_meV_per_atom": 25}, "structure": {"cell": {"a": 4.129, "c": 10.85}, "sites": [["Ca", "2g", 0, 0.5, 0.2653], ["Sc", "1a", 0, 0, 0], ["Ir", "1c", 0.5, 0.5, 0.5], ["Ir", "1d", 0, 0, 0.5], ["Ir", "2g", 0, 0.5, 0.8534], ["Ge", "1b", 0.5, 0.5, 0], ["Ge", "2g", 0, 0.5, 0.6245]], "relaxed_in": "r²SCAN", "before_relaxation": {"source": "a calculated one from the Alexandria database", "space_group": "P-4m2", "cell": {"a": 4.153, "c": 10.978}, "sites": [["Ca", "2g", 0, 0.5, 0.2653], ["Sc", "1a", 0, 0, 0], ["Ir", "1c", 0.5, 0.5, 0.5], ["Ir", "1d", 0, 0, 0.5], ["Ir", "2g", 0, 0.5, 0.8538], ["Ge", "1b", 0.5, 0.5, 0], ["Ge", "2g", 0, 0.5, 0.6253]]}}, "notes_on_the_results": {"notes": ["No lower state came from starting with parallel or opposed spins."]}, "run_times": {"relaxation_and_ground_state": ["The learned potential PET-MAD, first guess at the structure, which DFT may not use (10 atoms): 10 s on 4 vCPUs (AMD EPYC).", "Our DFT code, r²SCAN single point, 9 runs (10 atoms): from 14 s (216 k-points, light settings) to 34 s (196 k-points, spin-polarised, light settings) on 4 vCPUs (AMD EPYC), summing to 3.6 min.", "Our DFT code, r²SCAN single point, 3 runs (20 atoms, spin-polarised, light settings): from 21 s (98 k-points) to 35 s (108 k-points) on 16 vCPUs (AMD EPYC), summing to 77 s.", "Our DFT code, r²SCAN relaxation (10 atoms, 196 k-points, 5 steps): 25 s on 4 vCPUs (AMD EPYC).", "Our DFT code, r²SCAN single point with band energies (10 atoms, 256 k-points, bands at 126 k-points): 19 s on 16 vCPUs (AMD EPYC).", "Our DFT code, r²SCAN single point with density of states (10 atoms, 147 k-points, 1,176-point k-mesh for the density of states): 37 s on 4 vCPUs (AMD EPYC).", "Our DFT code, r²SCAN+SOC single point with density of states (10 atoms, 147 k-points, 1,176-point k-mesh for the density of states): 37 s on 16 vCPUs (AMD EPYC).", "Together these used 55 vCPU-minutes."]}}